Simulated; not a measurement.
{"formula": "Am4CmN5", "space_group": "I4/m", "property": "band gap", "method": {"name": "HSE06, without phonons or spin–orbit coupling", "program": "dft"}, "notes": ["HSE06 exaggerates a metal's splitting of the spins, and can make a half-metal of one that really has no such gap, or no moments.", "The calculation keeps the crystal's symmetry, so it could miss a gap that needs orbitals or charges to order, or atoms to pair.", "The remaining notes are on the crystal's structure and ground state.", "Nearly all the compounds of Am and Cm from which the hull is built are copies of like elements' compounds, so a missing competing phase is likelier than usual.", "A partly filled 5f shell has several states in r²SCAN, and a calculation can end in one that is up to 0.1 eV per atom above the lowest, with another gap and another ranking of the magnetic orders. In our tests, r²SCAN's volumes for metals with moments on americium ran from 4 to 15% too large. In our tests against measurement, r²SCAN bound trivalent americium too weakly, by about 0.8 eV for each Am atom, and tetravalent by 0.4. So it can make americium divalent where it really isn't.", "The ground state's moments on americium are the spins alone, without the orbital moments that spin–orbit coupling brings. In trivalent americium, the usual kind, the orbital moment cancels the spin, so americium may really have no moment.", "DFT can miss strong correlation in the 5f bands of americium, so the real states at the Fermi level may be quite different.", "r²SCAN can give a metal moments that are too large, or that the real one lacks, and can choose the wrong order."], "caution": "Some of these results are doubtful; see the notes after them.", "values": {"band_gap_eV": 0.0, "gap_of_one_spin_eV": 1.94}, "structure": {"cell": {"a": 7.914, "c": 5.01}, "sites": [["Am", "8h", 0.1996, 0.4003, 0], ["Cm", "2a", 0, 0, 0], ["N", "2b", 0, 0, 0.5], ["N", "8h", 0.101, 0.6981, 0]], "relaxed_in": "r²SCAN", "starting_structure": "a guess, made by putting other elements into another crystal's structure, with its cell estimated from like compounds, by learned potentials and a fit to DFT's volumes"}, "ground_state": {"method": "r²SCAN", "program": "dft", "energy_above_hull_meV_per_atom": 2, "band_gap_eV": 0.0, "band_gap_with_spin_orbit_eV": 0.0, "magnetic_order": "ferromagnetic"}, "notes_on_the_results": {"notes": ["It is a half-metal in HSE06: the minority spin has a gap of 1.94 eV, with the Fermi level about 1.8 eV above the gap's lower edge.", "In r²SCAN it is a half-metal too.", "The remaining notes are on the crystal's structure and ground state.", "The crystal's relaxation began in space group I4 with 10 atoms in the primitive cell, and ended within 0.03 Å of the higher symmetry of space group I4/m.", "Spin–orbit coupling takes the ground state's density of states at the Fermi level from 0.82 to 1.11 per eV per atom. So large a change may come from a sharp peak, and is then unreliable."], "on_the_method": {"known_error": "In our tests HSE06 and r²SCAN disagreed on which magnets are half-metals, as on Co₂MnSi and Co₂FeSi, and we have no test of one spin's gap against measurement."}}, "run_times": {"this_property": ["HSE06 single point with band energies (10 atoms, 6×6×6 k-mesh, bands at 9 k-points, spin-polarised): 20 min on 16 vCPUs (Intel Xeon).", "PBEsol+U single point, 3 runs (10 atoms, 3×3×3 k-mesh, spin-polarised): 12 to 76 s each on 4 vCPUs (Intel Xeon), summing to 1.7 min.", "PBEsol+U search for the lowest filling of the orbitals (10 atoms, 3×3×3 k-mesh, spin-polarised, light settings): 2.3 min on 4 vCPUs (Intel Xeon).", "HSE06 single point with band energies, with its SCF unconverged, 2 runs (10 atoms, 6×6×6 k-mesh, bands at 9 k-points, spin-polarised): 3.4 to 4.9 min each on 32 vCPUs (Intel Xeon).", "Together these used 10 vCPU-hours."]}}